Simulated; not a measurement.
{"formula": "Ba3CoSb2O9", "space_group": "P-3m1", "property": "effective masses", "method": {"name": "r²SCAN+U without spin–orbit coupling or phonons, as the bare bands' conductivity masses, averaged over each edge's carriers at 300 K", "program": "The DFT code and BoltzTraP2 26.3.1"}, "notes": ["A carrier's mass is the harmonic mean over directions.", "The distance to the next band is the least at one k-point, among the states within 0.1 eV of the edge.", "The masses are averaged over magnetic domains.", "The moments are held in their order, which a real crystal may have lost at 300 K. Another order, even of nearly the same energy, can halve or double a heavy mass.", "Values are capped at 50 mₑ. A heavier mass is only rough, and the interpolation's noise can make it far too light.", "These masses can depend strongly on the U, and with the same U two codes differed by a quarter in one of our tests. Real carriers in such a crystal may hop as small polarons, which are left out.", "The remaining notes are on the crystal's structure and ground state.", "In our tests on oxides, the gap in r²SCAN with a U missed measured ones by 0.5 eV on average, and was about as often too wide as too narrow.", "r²SCAN+U can choose the wrong magnetic order, or give one to a crystal that really has none."], "caution": "Some of these results are doubtful; see the notes after them.", "structure": {"cell": {"a": 5.777, "c": 7.121}, "sites": [["Ba", "1a", 0, 0, 0], ["Ba", "2d", "1/3", "2/3", 0.3447], ["Co", "1b", 0, 0, 0.5], ["Sb", "2d", "1/3", "2/3", 0.8283], ["O", "3e", 0.5, 0, 0], ["O", "6i", 0.1708, 0.8292, 0.6779]], "relaxed_in": "r²SCAN+U (U = 2.3 eV on Co)", "starting_structure": "a calculated one from the Alexandria database"}, "values": {"electron_mass_mₑ": 0.25, "electron_masses_by_direction_mₑ": {"in the ab plane": 0.24, "along c": 0.28}, "electron_density_of_states_mass_mₑ": 0.25, "effective_density_of_conduction_states_at_300_K_per_cm3": 3.1e+18, "distance_to_the_next_conduction_band_of_its_spin_eV": 2.34, "hole_mass_mₑ": 8.0, "hole_masses_by_direction_mₑ": {"in the ab plane": 5.3, "along c": "over 50"}, "hole_density_of_states_mass_mₑ": 9.1, "effective_density_of_valence_states_at_300_K_per_cm3": 6.9e+20, "distance_to_the_next_valence_band_of_its_spin_eV": 0.03}, "ground_state": {"method": "r²SCAN+U", "program": "dft", "energy_above_hull_meV_per_atom": 0, "magnetic_order": "antiferromagnetic"}, "notes_on_the_results": {"notes": ["Holes: 5.35 mₑ in the ab plane and 330 along c, with a harmonic mean of 7.97. Their density-of-states mass, with all bands and valleys, is 9.12 mₑ. At the edge's own wavevector, the next band of its spin lies 0.14 eV lower. Among the states within 0.1 eV of the edge, that vertical distance falls to about 0.03 eV.", "The gap of these bands, 0.80 eV, is well under HSE06's, 1.46, but HSE06 can overstate the gaps of such compounds, so either may be the nearer.", "The magnetic cell is twice as large as the crystal's primitive cell. That folds the bands, so the next band can be the same one, brought from another wavevector."], "on_the_method": {"known_error": "We have no test on magnets or on bands as narrow as its holes', whose masses depend strongly on the functional and the U, and whose real carriers often hop as small polarons."}}, "run_times": {"this_property": ["r²SCAN+U single point with band energies, 6 runs (30 atoms, 144 k-points, spin-polarised): from 63 s (bands at 40 k-points) to 3.5 min (bands at 320 k-points) on 16 vCPUs (AMD EPYC), summing to 13 min.", "BoltzTraP2, band interpolation and Boltzmann transport (30 atoms, 8 bands, 554 irreducible k-points): 24 s on 4 vCPUs (AMD EPYC).", "Together these used 3.5 vCPU-hours."]}}